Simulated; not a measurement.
{"material": "amorphous Si₂N₂O", "defect": "Mo in place of Si", "method": "These results are calculated by density functional theory, in the hybrid HSE06 unless a key names another functional. The film is modelled by 6 periodic cells, with no surface, which were chosen from 32 for a low energy, a wide gap and few dangling bonds. First the learned potential PET-MAD-S 1.6 quenched 1 from the melt at about 60 K/ps, with springs to keep hot anions from pairing; learned NEP potentials quenched 5 from the melt at about 4 K/ps and a chosen density, with springs against gas molecules, and the learned PET-MAD-S 1.6 annealed those. r²SCAN then aged each by keeping whichever of over 100 local disturbances lowered it, and r²SCAN+rVV10 relaxed it to zero stress. Plain r²SCAN then relaxed its atoms once more. Each site is a random Si atom of a cell. The film only relaxes about the defect, and isn't melted or annealed with it, so an impurity that was there during growth may be bonded otherwise. Our plane-wave PAW DFT code relaxed each charge at fixed volume and spin, first in r²SCAN (500 eV) from distorted starts and from the neighbouring charges' structures, and then in HSE06 (450 eV) from the best of those, at the k-point (¼, ¼, ¼), with Γ too for the band edges. Spin–orbit coupling and zero-point motion are left out. Charged cells have Kumagai and Oba's correction, and vertical levels that of Gake et al., both in our own code, with the film's dielectric constants from perturbation theory in r²SCAN, at Γ in one to three of its cells.", "known_error": "In our tests, mostly on vacancies, H and main-group guests in oxides and nitrides, a site's thermodynamic level in HSE06 moved by 0.05 eV in VASP at the same structures (root mean square), by 0.2 in a cell four times as large, and by 0.2 with 60% more starts, which moved a mean of six sites by 0.1. Most hardly moved, and a few by 1 eV or more. Those starts moved HSE06's vertical levels by 0.4 eV, and formation energies in both HSE06 and r²SCAN by 0.2, apart from two sites in Si₃N₄. Where we compared them, HSE06's gaps of such cells lay from about 1.5 eV under measured ones (SiO₂ and AlN) to about 1 over (Nb₂O₅), so whether a level near an edge is in a real film's gap isn't settled.", "check_against_measurements": "We found no measured level of an identified defect in an amorphous nitride. In HSE06, eleven vertical levels in amorphous oxides were 0.9 eV from measured absorption, photoemission and detrapping energies (root mean square), which misses our bar of 0.6, though an absorption also has the attraction that these leave out. The error in a change was 1.2 eV, against 2.1 for predicting none. HSE06's thermodynamic levels in two silicate glasses failed against redox potentials in melts: under 80% of pairs were in order, and changes were worse than predicting none. A melt compensates each charge and these cells don't, and the errors follow the defect's charge, by about 1 eV for each unit.", "definitions": "A level is the Fermi level at which two relaxed charges are equal in energy, whatever barrier lies between them. A vertical level keeps the atoms of its first charge, and has no attraction between electron and hole. Each method's edges are its own highest filled and lowest empty levels of the same cell with nothing added. They can be tail states, and they and the film's own traps can lie on the miscoordinated atoms that a fast quench leaves. U is the level at which a charge gains an electron less that at which it loses one. It is given only at sites where every carrier is on or beside the defect, and the spin on the Mo changes in both steps with no bond between anions made or broken, so its mean needn't be the difference of the mean levels. A carrier counts as spread if under about half of it lies in a sphere of 15 atoms' volume. So small a cell can't hold a shallow, hydrogen-like state. A state with no unpaired electron is spin-restricted. Each method has its own state of each charge, which is the lowest that it found, except that one with a spread carrier has to be 0.7 eV lower to count, and one with a carrier trapped elsewhere 0.5 eV. Charges that weren't tried can be lower, as the film itself can trap further carriers. A bond is any contact within 0.45 Å of the covalent radii's sum that no third atom bridges at over 80°. Formation energies have the Fermi level at the method's own valence edge, and exchange atoms with bcc Mo and Si. They leave out what the glass itself gained, where undoing the defect shows a gain. If the Mo held all the change, its formal valence would be the charge plus 4. An atom's spin or share is that in its Voronoi cell.", "charges_tried": ["+2", "+1", "0", "−1"], "site": "2 of 6", "place_angstrom": [3.39, 7.29, 6.86], "bonds_of_the_Si_that_was_there_in_r2scan": "N at 1.69, N at 1.74, N at 1.75, N at 1.75 Å", "the_host_cells_atoms_by_number_of_bonds_in_r2scan": {"N": {"3": 44}, "O": {"2": 21, "3": 1}, "Si": {"4": 43, "5": 1}}, "structure_before_relaxing_made_from_the_r2scan_host": {"lattice_angstrom": [[11.263, -0.016, 0.034], [-0.017, 10.903, 0.056], [0.034, 0.056, 10.665]], "positions_angstrom": {"N1": [6.02, 0.72, 3.54], "N2": [8.65, 7.94, 7.77], "N3": [4.71, 7.51, 4.01], "N4": [7.74, 3.04, 8.18], "N5": [6.32, 3.41, 5.76], "N6": [2.37, 7.29, 5.45], "N7": [6.5, 10.7, 0.97], "N8": [9.62, 5.68, 1.91], "N9": [10.69, 3.6, 8.2], "N10": [6.73, 6.62, 5.93], "N11": [1.25, 10.53, 1.09], "N12": [2.36, 8.03, 0.31], "N13": [1.79, 3.39, 8.07], "N14": [4.74, 6.95, 9.86], "N15": [2.64, 7.97, 8.29], "N16": [6.69, 5.69, 8.48], "N17": [4.61, 8.49, 6.54], "N18": [7.08, 6.24, 0.83], "N19": [3.99, 10.61, 2.2], "N20": [11.16, 1.14, 9.6], "N21": [6.16, 3.87, 10.51], "N22": [10.05, 3.63, 3.53], "N23": [0.13, 8.1, 6.72], "N24": [7.45, 0.67, 6.04], "N25": [9.88, 1.01, 4.5], "N26": [3.45, 3.3, 0.99], "N27": [0.91, 2.76, 0.24], "N28": [10.05, 10.53, 7.37], "N29": [9.3, 9.41, 5.38], "N30": [0.41, 9.38, 9.29], "N31": [7.08, 8.58, 10.02], "N32": [9.05, 10.04, 9.87], "N33": [0.37, 3.45, 5.36], "N34": [3.88, 5.75, 7.33], "N35": [4.93, 4.99, 4.56], "N36": [2.87, 6.47, 2.73], "N37": [0.07, 6.18, 4.13], "N38": [4.34, 9.75, 10.13], "N39": [4.14, 2.52, 3.79], "N40": [4.3, 4.11, 8.98], "N41": [4.5, 10.82, 5.25], "N42": [9.05, 2.83, 6.14], "N43": [6.81, 9.15, 4.66], "N44": [0.33, 7.7, 1.61], "O45": [0.87, 5.58, 6.73], "O46": [2.13, 9.99, 6.81], "O47": [8.67, 4.71, 10.08], "O48": [5.34, 8.25, 1.4], "O49": [2.15, 9.01, 3.32], "O50": [10.62, 1.09, 1.84], "O51": [9.45, 7.24, 10.31], "O52": [1.65, 5.37, 0.57], "O53": [4.24, 11.06, 7.78], "O54": [6.55, 0.19, 8.98], "O55": [9.15, 7.69, 3.39], "O56": [7.66, 3.94, 2.01], "O57": [3.64, 3.22, 6.32], "O58": [5.13, 4.85, 2.14], "O59": [8.9, 5.35, 7.1], "O60": [8.79, 10.11, 2.89], "O61": [8.21, 1.54, 2.19], "O62": [2.38, 0.68, 3.57], "O63": [4.5, 1.57, 9.88], "O64": [5.68, 2.27, 1.63], "O65": [7.86, 5.13, 4.17], "O66": [1.39, 3.97, 2.74], "Si67": [9.17, 3.78, 7.54], "Si68": [4.98, 9.83, 1.1], "Si69": [5.76, 7.96, 5.31], "Si70": [3.78, 10.08, 6.59], "Si71": [7.27, 4.25, 9.29], "Si72": [7.35, 10.28, 10.2], "Si73": [10.47, 6.95, 2.75], "Si74": [2.31, 10.43, 2.49], "Si75": [4.16, 0.69, 3.67], "Si76": [7.44, 2.35, 6.53], "Si77": [3.55, 8.22, 9.74], "Si78": [7.74, 6.49, 7.34], "Si79": [1.84, 6.79, 1.35], "Si80": [8.65, 8.37, 9.45], "Si81": [8.77, 5.95, 0.44], "Si82": [2.97, 7.76, 3.92], "Si83": [6.52, 4.7, 1.21], "Si84": [4.6, 3.12, 10.29], "Si85": [6.26, 10.78, 5.0], "Si86": [4.7, 3.4, 5.12], "Si87": [1.82, 3.86, 1.15], "Si88": [8.44, 8.99, 4.02], "Si89": [8.8, 4.58, 2.96], "Si90": [10.44, 10.63, 9.03], "Si91": [3.3, 4.08, 7.65], "Si92": [0.54, 2.77, 9.19], "Si93": [6.69, 1.04, 2.08], "Si94": [9.17, 0.13, 5.87], "Si95": [4.92, 0.19, 9.16], "Si96": [4.42, 5.98, 3.3], "Si97": [4.96, 5.7, 8.7], "Si98": [6.57, 5.06, 5.15], "Si99": [0.39, 1.11, 0.57], "Si100": [9.43, 0.71, 2.86], "Si101": [6.05, 7.44, 0.16], "Si102": [0.29, 4.42, 3.88], "Si103": [0.62, 4.0, 6.96], "Si104": [0.92, 8.96, 0.34], "Si105": [0.73, 6.83, 5.68], "Si106": [1.29, 8.92, 7.8], "Si107": [9.85, 8.82, 6.84], "Si108": [4.48, 3.11, 2.29], "Si109": [10.15, 2.64, 4.91], "Mo110": [3.39, 7.29, 6.86]}}, "gap_in_hse06_ev": 4.63, "gap_in_r2scan_ev": 3.67, "levels": [{"charges": "+2/+1", "above_valence_edge_in_hse06_ev": 0.51, "below_conduction_edge_in_hse06_ev": 4.12, "above_valence_edge_in_r2scan_ev": 0.06}, {"charges": "+1/0", "above_valence_edge_in_hse06_ev": 2.16, "below_conduction_edge_in_hse06_ev": 2.47, "above_valence_edge_in_r2scan_ev": 1.65}, {"charges": "0/−1", "above_valence_edge_in_hse06_ev": 3.71, "below_conduction_edge_in_hse06_ev": 0.92, "above_valence_edge_in_r2scan_ev": 3.11}], "vertical_levels": [{"from_charge": "+2", "to_charge": "+1", "above_valence_edge_in_hse06_ev": 1.21, "below_conduction_edge_in_hse06_ev": 3.41}, {"from_charge": "+1", "to_charge": "+2", "above_valence_edge_in_hse06_ev": -0.19, "below_conduction_edge_in_hse06_ev": 4.82, "notes_on_hse06": ["Here it lies within the valence band."]}, {"from_charge": "+1", "to_charge": "0", "above_valence_edge_in_hse06_ev": 2.93, "below_conduction_edge_in_hse06_ev": 1.7}, {"from_charge": "0", "to_charge": "+1", "above_valence_edge_in_hse06_ev": 1.41, "below_conduction_edge_in_hse06_ev": 3.22}, {"from_charge": "0", "to_charge": "−1", "above_valence_edge_in_hse06_ev": 4.47, "below_conduction_edge_in_hse06_ev": 0.16}, {"from_charge": "−1", "to_charge": "0", "above_valence_edge_in_hse06_ev": 2.88, "below_conduction_edge_in_hse06_ev": 1.75}], "u_by_charge_in_hse06_ev": {"+1": 1.65, "0": 1.55}, "states_in_hse06": [{"charge": "+2", "unpaired_electrons": 0, "lowest_of_the_charges_tried_at_fermi_levels": "below 0.51 eV", "formation_energy_in_r2scan_ev": 2.74, "correction_included_in_hse06_ev": 1.35, "bonds_of_the_added_Mo": "N at 1.80, N at 1.85, N at 1.85, N at 1.85 Å", "other_minima": [{"uncorrected_energy_over_this_in_hse06_ev": 0.73, "unpaired_electrons": 2, "carriers": "some trapped elsewhere in the film"}], "unpaired_electrons_tried_in_either_method": [0, 2], "starts": {"HSE06": 2, "r²SCAN": 14}, "largest_force_ev_per_angstrom": 0.017, "relaxed_positions_of_atoms_that_moved_over_0.15_angstrom": {"O57": [3.74, 3.09, 6.38], "Si91": [3.32, 3.89, 7.7]}}, {"charge": "+1", "unpaired_electrons": 1, "carriers": "on or beside the defect", "lowest_of_the_charges_tried_at_fermi_levels": "above 0.51 eV and below 2.16 eV", "formation_energy_in_r2scan_ev": 2.8, "correction_included_in_hse06_ev": 0.42, "bonds_of_the_added_Mo": "N at 1.83, N at 1.90, N at 1.90, N at 1.90 Å", "atoms_with_most_spin": [{"atom": "Mo110", "spin": 0.73}], "unpaired_electrons_tried_in_either_method": [1], "starts": {"HSE06": 1, "r²SCAN": 7}, "largest_force_ev_per_angstrom": 0.013, "relaxed_positions_of_atoms_that_moved_over_0.15_angstrom": {"N6": [2.26, 7.35, 5.26], "N34": [3.9, 5.57, 7.36], "O57": [3.73, 3.07, 6.39], "Si91": [3.32, 3.9, 7.71]}}, {"charge": "0", "unpaired_electrons": 2, "carriers": "on or beside the defect", "lowest_of_the_charges_tried_at_fermi_levels": "above 2.16 eV and below 3.71 eV", "formation_energy_in_r2scan_ev": 4.45, "bonds_of_the_added_Mo": "N at 1.87, N at 1.93, N at 1.97, N at 1.99 Å", "atoms_with_most_spin": [{"atom": "Mo110", "spin": 1.49}], "other_minima": [{"uncorrected_energy_over_this_in_hse06_ev": 0.28, "unpaired_electrons": 0}], "unpaired_electrons_tried_in_either_method": [0, 2], "starts": {"HSE06": 2, "r²SCAN": 12}, "largest_force_ev_per_angstrom": 0.005, "relaxed_positions_of_atoms_that_moved_over_0.15_angstrom": {"N6": [2.21, 7.39, 5.2], "N17": [4.7, 8.62, 6.57], "N34": [3.94, 5.5, 7.37], "N40": [4.29, 4.0, 9.1], "O45": [1.0, 5.61, 6.65], "O49": [2.18, 9.04, 3.15], "O57": [3.75, 3.02, 6.4], "Si82": [2.97, 7.81, 3.77], "Si91": [3.36, 3.88, 7.72], "Mo110": [3.36, 7.16, 6.73]}}, {"charge": "−1", "unpaired_electrons": 1, "carriers": "on or beside the defect", "lowest_of_the_charges_tried_at_fermi_levels": "above 3.71 eV", "formation_energy_in_r2scan_ev": 7.55, "correction_included_in_hse06_ev": 0.1, "bonds_of_the_added_Mo": "N at 1.93, N at 1.97, N at 2.00, N at 2.09, N at 2.65 Å", "atoms_with_most_spin": [{"atom": "Mo110", "spin": 0.77}], "other_minima": [{"uncorrected_energy_over_this_in_hse06_ev": -0.12, "unpaired_electrons": 3, "carriers": "some trapped elsewhere in the film"}], "unpaired_electrons_tried_in_either_method": [1, 3], "starts": {"HSE06": 2, "r²SCAN": 17}, "largest_force_ev_per_angstrom": 0.013, "relaxed_positions_of_atoms_that_moved_over_0.15_angstrom": {"N3": [4.61, 7.51, 4.12], "N6": [2.11, 7.47, 5.12], "N17": [4.77, 8.76, 6.64], "N34": [3.89, 5.56, 7.38], "O49": [2.19, 9.06, 3.06], "O53": [4.17, 11.24, 7.83], "O57": [3.71, 3.07, 6.37], "O63": [4.54, 1.51, 10.02], "Si74": [2.36, 10.52, 2.37], "Si82": [2.92, 7.82, 3.73], "Mo110": [3.49, 7.24, 6.51]}}]}